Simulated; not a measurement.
{"formula": "CrN", "space_group": "P-6m2", "property": "Bader charges", "method": {"name": "r²SCAN, with Bader's analysis of the density", "program": "our DFT code", "known_error": "In our tests on over 100 crystals, our DFT code's and VASP's mean charges of an element differed by 0.01 e in the median, and by about 0.3 e at most, in perchlorates, where our DFT code's match a calculation with all the electrons."}, "notes": ["A Bader charge is not an oxidation state: in a salt it's usually smaller, and in an alloy it also counts how the atoms share the space.", "Our own script averages the atoms' charges, and gives any maximum of the density on a bond between two like atoms of a non-metal or metalloid to those atoms.", "Electrons between the atoms, as in an electride, count as an atom's unless the density has a maximum there.", "The remaining notes are on the crystal's structure and ground state.", "r²SCAN can give a metal moments that are too large, or that the real one lacks, and can choose the wrong order."], "caution": "The crystal's structure or ground state is in some doubt; see the notes after the results.", "values": {"mean_charges_e": {"Cr": 1.42, "N": -1.42}, "mean_basin_volumes_Å3": {"Cr": 7.8, "N": 9.2}}, "structure": {"cell": {"a": 2.745, "c": 2.6}, "sites": [["Cr", "1a", 0, 0, 0], ["N", "1d", "1/3", "2/3", 0.5]], "relaxed_in": "r²SCAN", "starting_structure": "a calculated one from the Alexandria database"}, "ground_state": {"method": "r²SCAN", "program": "our DFT code", "energy_above_hull_meV_per_atom": 333, "magnetic_order": "antiferromagnetic"}, "notes_on_the_results": {"notes": ["The remaining notes are on the crystal's structure and ground state.", "The crystal lies 333 meV per atom above another structure of this formula, a measured one (COD 9016422) in space group Fm-3m.", "In its magnetic order, a distortion strains the crystal by up to 0.8% and shifts atoms by up to 0.05 Å, which is averaged out in the structure that is given."]}, "run_times": {"this_property": ["Our DFT code, r²SCAN single point with Bader charges (8 atoms, 1,372 k-points, spin-polarised): 15 s on 16 vCPUs (AMD EPYC)."]}}